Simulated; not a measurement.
{"formula": "Fe2CoGaC", "space_group": "C2/m", "property": "band gap", "method": {"name": "HSE06, without phonons or spin–orbit coupling", "program": "dft", "known_error": "In our tests HSE06 closed several narrow gaps, of up to 0.3 eV, and an optical one of 0.75 eV. A zero can also be false where the real crystal has a lower symmetry."}, "notes": ["The remaining notes are on the crystal's structure and ground state.", "r²SCAN puts the magnetic metals Cr, Fe and Co too low in energy beside many of their compounds, so one that has been made can seem unstable, most of all where that element is among its competing phases.", "r²SCAN can give a metal moments that are too large, or that the real one lacks, and can choose the wrong order."], "caution": "The crystal's structure or ground state is in some doubt; see the notes after the results.", "values": {"band_gap_eV": 0.0}, "structure": {"cell": {"a": 5.564, "b": 5.226, "c": 3.78, "beta": 91.55}, "sites": [["Fe", "4e", 0.25, 0.25, 0], ["Co", "2c", 0, 0, 0.5], ["Ga", "2d", 0, 0.5, 0.5], ["C", "2a", 0, 0, 0]], "relaxed_in": "r²SCAN", "starting_structure": "a calculated one from the Alexandria database"}, "ground_state": {"method": "r²SCAN", "program": "dft", "energy_above_hull_meV_per_atom": 202, "band_gap_eV": 0.0, "magnetic_order": "antiferromagnetic"}, "notes_on_the_results": {"notes": ["The remaining notes are on the crystal's structure and ground state.", "The crystal's relaxation began in space group P4/mmm with 5 atoms in the primitive cell, and didn't keep that symmetry.", "Against the structure on which the magnetic orders were first compared, the lowest one's relaxation strains the crystal by up to 4.3%."]}, "run_times": {"this_property": ["HSE06 single point with band energies (10 atoms, 5×5×5 k-mesh, bands at 13 k-points, spin-polarised): 52 s on 16 vCPUs (AMD EPYC).", "HSE06 single point (10 atoms, 5×5×5 k-mesh, spin-polarised): 26 s on 16 vCPUs (AMD EPYC).", "Together these used 21 vCPU-minutes."]}}